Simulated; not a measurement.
{"formula": "Zr5Al3P", "space_group": "P6_3/mcm", "property": "electric field gradients and quadrupole couplings", "method": {"name": "r²SCAN", "program": "dft", "known_error": "In our tests on 74 crystals, 83 quadrupole couplings of various elements lay typically 10% from the measured ones, and within 25% four times in five, though small ones can be far off."}, "notes": ["The gradients are for atoms at rest. Vzz is the tensor's principal value of largest size. A coupling is the size of eQVzz/h, for the isotope's tabulated quadrupole moment Q (Stone, IAEA, INDC(NDS)-0833, 2021). A site's number counts its element's sites in the structure's order."], "caution": "Some of these results are doubtful; see the notes after them.", "structure": {"cell": {"a": 8.361, "c": 5.92}, "sites": [["Zr", "4d", "1/3", "2/3", 0], ["Zr", "6g", 0.2516, 0, 0.25], ["Al", "6g", 0.6035, 0, 0.25], ["P", "2b", 0, 0, 0]], "relaxed_in": "r²SCAN", "starting_structure": "a calculated one from the Alexandria database"}, "values": {"sites": {"Zr1": {"Vzz_1e21_V_per_m2": -2.36, "asymmetry": 0.0, "isotope": "91Zr", "quadrupole_coupling_size_MHz": 10.1, "highest_NQR_line_MHz": 3.02}, "Zr2": {"Vzz_1e21_V_per_m2": 2.88, "asymmetry": 0.22, "isotope": "91Zr", "quadrupole_coupling_size_MHz": 12.3, "highest_NQR_line_MHz": 3.65}, "Al": {"Vzz_1e21_V_per_m2": 1.54, "asymmetry": 0.63, "Vzz_axis": "along c", "isotope": "27Al", "quadrupole_coupling_size_MHz": 5.47, "highest_NQR_line_MHz": 1.54}, "P": {"Vzz_1e21_V_per_m2": 1.82, "asymmetry": 0.0}}}, "ground_state": {"method": "r²SCAN", "program": "dft", "energy_above_hull_meV_per_atom": 59, "magnetic_order": "none"}, "notes_on_the_results": {"notes": ["By Löwdin's projections, Al's p orbital along the axis of Vzz holds 0.80 electrons, and the two across it 0.87 each on average. These counts move charge from anions to cations, so they compare only between sites with like neighbours, and to about 0.03 electron. In our tests an imbalance of under 0.2 electron followed the gradient poorly.", "At Zr1, Zr2 and P, a coarser mesh of k-points may change the gradient by up to a quarter, or by 0.04 × 10²¹ V/m² where it is small."]}, "run_times": {"this_property": ["r²SCAN single point with electric field gradients, 2 runs (18 atoms): 7 s (324 k-points) and 11 s (704 k-points) on 16 vCPUs (AMD EPYC).", "r²SCAN single point (18 atoms, 324 k-points): 14 s on 16 vCPUs (AMD EPYC).", "Together these used 8.5 vCPU-minutes."]}}